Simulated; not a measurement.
{"material": "amorphous B₂Hf₂O₇ on GaN", "family": "amorphous insulators on GaN and silicon carbide", "design": {"channel": "GaN", "host": "Hf", "guest": "B", "share": 0.5, "nitrogen": 0}, "what": "one periodic stack of amorphous B₂Hf₂O₇ and GaN(0001), with two interfaces", "formula": "Ga120Hf22B22H18N120O86", "method": "Quenched from the melt with the learned potential PET-MAD, and partly relaxed in r²SCAN with the channel's inner planes held. The barriers use this stack's line-up, HSE06 edges for the channel, and dielectric-dependent PBE0 edges for the vibrating glass. The channel is two mirrored halves, whose backs are capped with hydrogen and face each other across a gap.", "check_against_measurements": {"summary": "Barriers for holes were compared with 18 photoemission values from three groups, mostly of simple oxides on GaN. A change of insulator within one group's values was 0.63 eV off, against 1.03 eV for predicting no change, but among the metal oxides alone it was hardly better than predicting no change. Barriers for electrons failed the same check (1.6 eV off, no better than no change), and oxynitrides, the interface's own dipole and the other properties are unchecked.", "properties": {"barrier for holes": {"bar": "missed, with an error in a change of 0.63 eV, where 0.5 was allowed and predicting no change gives 1.03", "least_change_taken_as_resolved": "0.65 eV"}}, "failed": {"barrier for electrons": "an error in a change of 1.63 eV, against a bar of 0.50 and 1.60 for predicting no change"}}, "known_limit": "Against 12 measured cases on GaN and SiC, ten of this method's conduction edges were within about 0.8 eV, as often high as low. MgO's was about 3 eV too low, and that of an oxide of Al and Ti 1.5 eV too high. So a change in the barrier for electrons between insulators was no better than predicting none.", "caveats": ["By our own rule, a cell is partly crystallised if its cations' strongest Bragg peak is over half a perfect crystal's. Glassy ones have 0.15 to 0.4 of it, and some lie between.", "The hybrid's gaps of these glasses can miss those of real films by about 2 eV either way. Silica's is 9.9 eV against a measured 8.9 (Afanas'ev and Stesmans, 2000), and MgO's barriers on GaN are 2.3 eV for holes and 0.1 for electrons, against a measured 1.2 and 2.8 (Supardan and colleagues, 2019)."], "against_photoemission": "This very pair wasn't compared. In the check's HfO₂ on GaN, the barrier for holes is 0.31 eV above the median of 2 series of measurements (whose values span 1.3 eV). This design may miss by another amount.", "quench_ps": 13.8, "partly_crystallised": false, "strongest_bragg_peak_of_the_cations": 0.229, "barriers_ev": {"electrons": 3.03, "holes": 1.137}, "r2scan_gap_at_one_k_point_ev": 1.677, "largest_force_left_ev_angstrom": 0.08, "structure_from_learned_potential": {"lattice_angstrom": [[9.567, 5.524, 0.0], [-9.567, 5.524, 0.0], [0.0, 0.0, 48.057]], "sites_fractional": [["Ga", 0.9957, 0.4936, 0.5841], ["Ga", 0.1624, 0.8269, 0.5825], ["Ga", 0.0021, 0.995, 0.585], ["Ga", 0.1658, 0.3267, 0.5816], ["Ga", 0.3264, 0.6641, 0.5793], ["Ga", 0.3277, 0.161, 0.5832], ["Ga", 0.4956, 0.4985, 0.5862], ["Ga", 0.655, 0.8233, 0.5853], ["Ga", 0.5006, 0.9972, 0.5841], ["Ga", 0.6634, 0.3297, 0.584], ["Ga", 0.8281, 0.6596, 0.5841], ["Ga", 0.8323, 0.1606, 0.5853], ["N", 0.1576, 0.6593, 0.5685], ["N", 0.3326, 0.9967, 0.5708], ["N", 0.1639, 0.16, 0.5691], ["N", 0.3321, 0.4976, 0.5704], ["N", 0.4967, 0.8317, 0.5694], ["N", 0.4946, 0.3317, 0.5714], ["N", 0.6602, 0.662, 0.5713], ["N", 0.8292, 0.9903, 0.5727], ["N", 0.6679, 0.1645, 0.5709], ["N", 0.8299, 0.4938, 0.5703], ["N", 0.995, 0.8263, 0.5708], ["N", 0.997, 0.326, 0.5704], ["Ga", 0.1645, 0.6654, 0.5288], ["Ga", 0.3337, 0.9998, 0.5299], ["Ga", 0.1662, 0.1653, 0.5292], ["Ga", 0.334, 0.4992, 0.5295], ["Ga", 0.5008, 0.8343, 0.5293], ["Ga", 0.4994, 0.3337, 0.5304], ["Ga", 0.6655, 0.6661, 0.5304], ["Ga", 0.833, 0.9986, 0.531], ["Ga", 0.6675, 0.1668, 0.5302], ["Ga", 0.8332, 0.4992, 0.53], ["Ga", 0.9989, 0.8324, 0.5301], ["Ga", 0.999, 0.3323, 0.53], ["N", 0.0, 0.5, 0.5165], ["N", 0.1667, 0.8333, 0.5165], ["N", 0.0, 0.0, 0.5165], ["N", 0.1667, 0.3333, 0.5165], ["N", 0.3333, 0.6667, 0.5165], ["N", 0.3333, 0.1667, 0.5165], ["N", 0.5, 0.5, 0.5165], ["N", 0.6667, 0.8333, 0.5165], ["N", 0.5, 0.0, 0.5165], ["N", 0.6667, 0.3333, 0.5165], ["N", 0.8333, 0.6667, 0.5165], ["N", 0.8333, 0.1667, 0.5165], ["Ga", 0.0, 0.5, 0.4758], ["Ga", 0.1667, 0.8333, 0.4758], ["Ga", 0.0, 0.0, 0.4758], ["Ga", 0.1667, 0.3333, 0.4758], ["Ga", 0.3333, 0.6667, 0.4758], ["Ga", 0.3333, 0.1667, 0.4758], ["Ga", 0.5, 0.5, 0.4758], ["Ga", 0.6667, 0.8333, 0.4758], ["Ga", 0.5, 0.0, 0.4758], ["Ga", 0.6667, 0.3333, 0.4758], ["Ga", 0.8333, 0.6667, 0.4758], ["Ga", 0.8333, 0.1667, 0.4758], ["N", 0.1667, 0.6667, 0.4624], ["N", 0.3333, 1.0, 0.4624], ["N", 0.1667, 0.1667, 0.4624], ["N", 0.3333, 0.5, 0.4624], ["N", 0.5, 0.8333, 0.4624], ["N", 0.5, 0.3333, 0.4624], ["N", 0.6667, 0.6667, 0.4624], ["N", 0.8333, 1.0, 0.4624], ["N", 0.6667, 0.1667, 0.4624], ["N", 0.8333, 0.5, 0.4624], ["N", 0.0, 0.8333, 0.4624], ["N", 1.0, 0.3333, 0.4624], ["Ga", 0.1667, 0.6667, 0.4217], ["Ga", 0.3333, 1.0, 0.4217], ["Ga", 0.1667, 0.1667, 0.4217], ["Ga", 0.3333, 0.5, 0.4217], ["Ga", 0.5, 0.8333, 0.4217], ["Ga", 0.5, 0.3333, 0.4217], ["Ga", 0.6667, 0.6667, 0.4217], ["Ga", 0.8333, 1.0, 0.4217], ["Ga", 0.6667, 0.1667, 0.4217], ["Ga", 0.8333, 0.5, 0.4217], ["Ga", 0.0, 0.8333, 0.4217], ["Ga", 1.0, 0.3333, 0.4217], ["N", 0.0, 0.5, 0.4084], ["N", 0.1667, 0.8333, 0.4084], ["N", 0.0, 0.0, 0.4084], ["N", 0.1667, 0.3333, 0.4084], ["N", 0.3333, 0.6667, 0.4084], ["N", 0.3333, 0.1667, 0.4084], ["N", 0.5, 0.5, 0.4084], ["N", 0.6667, 0.8333, 0.4084], ["N", 0.5, 0.0, 0.4084], ["N", 0.6667, 0.3333, 0.4084], ["N", 0.8333, 0.6667, 0.4084], ["N", 0.8333, 0.1667, 0.4084], ["Ga", 0.0, 0.5, 0.3677], ["Ga", 0.1667, 0.8333, 0.3677], ["Ga", 0.0, 0.0, 0.3677], ["Ga", 0.1667, 0.3333, 0.3677], ["Ga", 0.3333, 0.6667, 0.3677], ["Ga", 0.3333, 0.1667, 0.3677], ["Ga", 0.5, 0.5, 0.3677], ["Ga", 0.6667, 0.8333, 0.3677], ["Ga", 0.5, 0.0, 0.3677], ["Ga", 0.6667, 0.3333, 0.3677], ["Ga", 0.8333, 0.6667, 0.3677], ["Ga", 0.8333, 0.1667, 0.3677], ["N", 0.1667, 0.6667, 0.3543], ["N", 0.3333, 1.0, 0.3543], ["N", 0.1667, 0.1667, 0.3543], ["N", 0.3333, 0.5, 0.3543], ["N", 0.5, 0.8333, 0.3543], ["N", 0.5, 0.3333, 0.3543], ["N", 0.6667, 0.6667, 0.3543], ["N", 0.8333, 1.0, 0.3543], ["N", 0.6667, 0.1667, 0.3543], ["N", 0.8333, 0.5, 0.3543], ["N", 0.0, 0.8333, 0.3543], ["N", 1.0, 0.3333, 0.3543], ["H", 0.3333, 1.0, 0.3331], ["H", 0.1667, 0.1667, 0.3331], ["H", 0.3333, 0.5, 0.3331], ["H", 0.5, 0.8333, 0.3331], ["H", 0.6667, 0.6667, 0.3331], ["H", 0.6667, 0.1667, 0.3331], ["H", 0.8333, 0.5, 0.3331], ["H", 0.0, 0.8333, 0.3331], ["H", 1.0, 0.3333, 0.3331], ["Ga", 0.9999, 0.5024, 0.0002], ["Ga", 0.1665, 0.8429, 0.0004], ["Ga", 0.9978, 0.0021, 0.0002], ["Ga", 0.1675, 0.3463, 0.0012], ["Ga", 0.3388, 0.673, 0.0022], ["Ga", 0.3391, 0.1729, 0.0012], ["Ga", 0.5032, 0.506, 0.0004], ["Ga", 0.6703, 0.8432, 0.0012], ["Ga", 0.4986, 0.0041, 0.002], ["Ga", 0.6691, 0.3412, 0.9994], ["Ga", 0.841, 0.6731, 0.9979], ["Ga", 0.835, 0.1724, 0.0015], ["N", 0.1683, 0.6725, 0.0116], ["N", 0.3339, 0.0045, 0.0147], ["N", 0.1683, 0.1744, 0.0109], ["N", 0.3386, 0.5065, 0.0144], ["N", 0.5022, 0.8396, 0.0154], ["N", 0.5042, 0.3413, 0.014], ["N", 0.6727, 0.6739, 0.0113], ["N", 0.8352, 0.0059, 0.0147], ["N", 0.6656, 0.1726, 0.0126], ["N", 0.8366, 0.5059, 0.0129], ["N", 0.9992, 0.8374, 0.0141], ["N", 0.0012, 0.3403, 0.0147], ["Ga", 0.1666, 0.6675, 0.0536], ["Ga", 0.3333, 0.0001, 0.0547], ["Ga", 0.1666, 0.1674, 0.0535], ["Ga", 0.3345, 0.5007, 0.0547], ["Ga", 0.5006, 0.8342, 0.0551], ["Ga", 0.5011, 0.3345, 0.0543], ["Ga", 0.6683, 0.6678, 0.0533], ["Ga", 0.8337, 0.0005, 0.0546], ["Ga", 0.6666, 0.1677, 0.0539], ["Ga", 0.8339, 0.501, 0.0537], ["Ga", 0.9993, 0.8333, 0.0542], ["Ga", 0.0002, 0.3344, 0.0547], ["N", 0.0, 0.5, 0.0674], ["N", 0.1667, 0.8333, 0.0674], ["N", 0.0, 0.0, 0.0674], ["N", 0.1667, 0.3333, 0.0674], ["N", 0.3333, 0.6667, 0.0674], ["N", 0.3333, 0.1667, 0.0674], ["N", 0.5, 0.5, 0.0674], ["N", 0.6667, 0.8333, 0.0674], ["N", 0.5, 0.0, 0.0674], ["N", 0.6667, 0.3333, 0.0674], ["N", 0.8333, 0.6667, 0.0674], ["N", 0.8333, 0.1667, 0.0674], ["Ga", 0.0, 0.5, 0.1081], ["Ga", 0.1667, 0.8333, 0.1081], ["Ga", 0.0, 0.0, 0.1081], ["Ga", 0.1667, 0.3333, 0.1081], ["Ga", 0.3333, 0.6667, 0.1081], ["Ga", 0.3333, 0.1667, 0.1081], ["Ga", 0.5, 0.5, 0.1081], ["Ga", 0.6667, 0.8333, 0.1081], ["Ga", 0.5, 0.0, 0.1081], ["Ga", 0.6667, 0.3333, 0.1081], ["Ga", 0.8333, 0.6667, 0.1081], ["Ga", 0.8333, 0.1667, 0.1081], ["N", 0.1667, 0.6667, 0.1214], ["N", 0.3333, 1.0, 0.1214], ["N", 0.1667, 0.1667, 0.1214], ["N", 0.3333, 0.5, 0.1214], ["N", 0.5, 0.8333, 0.1214], ["N", 0.5, 0.3333, 0.1214], ["N", 0.6667, 0.6667, 0.1214], ["N", 0.8333, 1.0, 0.1214], ["N", 0.6667, 0.1667, 0.1214], ["N", 0.8333, 0.5, 0.1214], ["N", 0.0, 0.8333, 0.1214], ["N", 1.0, 0.3333, 0.1214], ["Ga", 0.1667, 0.6667, 0.1621], ["Ga", 0.3333, 1.0, 0.1621], ["Ga", 0.1667, 0.1667, 0.1621], ["Ga", 0.3333, 0.5, 0.1621], ["Ga", 0.5, 0.8333, 0.1621], ["Ga", 0.5, 0.3333, 0.1621], ["Ga", 0.6667, 0.6667, 0.1621], ["Ga", 0.8333, 1.0, 0.1621], ["Ga", 0.6667, 0.1667, 0.1621], ["Ga", 0.8333, 0.5, 0.1621], ["Ga", 0.0, 0.8333, 0.1621], ["Ga", 1.0, 0.3333, 0.1621], ["N", 0.0, 0.5, 0.1755], ["N", 0.1667, 0.8333, 0.1755], ["N", 0.0, 0.0, 0.1755], ["N", 0.1667, 0.3333, 0.1755], ["N", 0.3333, 0.6667, 0.1755], ["N", 0.3333, 0.1667, 0.1755], ["N", 0.5, 0.5, 0.1755], ["N", 0.6667, 0.8333, 0.1755], ["N", 0.5, 0.0, 0.1755], ["N", 0.6667, 0.3333, 0.1755], ["N", 0.8333, 0.6667, 0.1755], ["N", 0.8333, 0.1667, 0.1755], ["Ga", 0.0, 0.5, 0.2162], ["Ga", 0.1667, 0.8333, 0.2162], ["Ga", 0.0, 0.0, 0.2162], ["Ga", 0.1667, 0.3333, 0.2162], ["Ga", 0.3333, 0.6667, 0.2162], ["Ga", 0.3333, 0.1667, 0.2162], ["Ga", 0.5, 0.5, 0.2162], ["Ga", 0.6667, 0.8333, 0.2162], ["Ga", 0.5, 0.0, 0.2162], ["Ga", 0.6667, 0.3333, 0.2162], ["Ga", 0.8333, 0.6667, 0.2162], ["Ga", 0.8333, 0.1667, 0.2162], ["N", 0.1667, 0.6667, 0.2295], ["N", 0.3333, 1.0, 0.2295], ["N", 0.1667, 0.1667, 0.2295], ["N", 0.3333, 0.5, 0.2295], ["N", 0.5, 0.8333, 0.2295], ["N", 0.5, 0.3333, 0.2295], ["N", 0.6667, 0.6667, 0.2295], ["N", 0.8333, 1.0, 0.2295], ["N", 0.6667, 0.1667, 0.2295], ["N", 0.8333, 0.5, 0.2295], ["N", 0.0, 0.8333, 0.2295], ["N", 1.0, 0.3333, 0.2295], ["H", 0.3333, 1.0, 0.2507], ["H", 0.1667, 0.1667, 0.2507], ["H", 0.3333, 0.5, 0.2507], ["H", 0.5, 0.8333, 0.2507], ["H", 0.6667, 0.6667, 0.2507], ["H", 0.6667, 0.1667, 0.2507], ["H", 0.8333, 0.5, 0.2507], ["H", 0.0, 0.8333, 0.2507], ["H", 1.0, 0.3333, 0.2507], ["B", 0.1416, 0.5557, 0.8957], ["O", 0.1746, 0.1483, 0.6607], ["Hf", 0.6027, 0.1032, 0.8931], ["O", 0.6445, 0.8852, 0.9641], ["B", 0.3901, 0.5212, 0.7081], ["O", 0.4664, 0.9525, 0.9625], ["O", 0.5059, 0.7038, 0.9137], ["O", 0.7898, 0.6193, 0.6205], ["O", 0.7975, 0.8482, 0.7869], ["O", 0.7996, 0.8929, 0.6625], ["O", 0.8009, 0.9509, 0.8536], ["B", 0.904, 0.9281, 0.8424], ["O", 0.3118, 0.1433, 0.7245], ["B", 0.9841, 0.4649, 0.81], ["O", 0.2935, 0.8889, 0.7566], ["O", 0.1818, 0.8082, 0.6199], ["O", 0.1141, 0.1648, 0.7761], ["Hf", 0.1714, 0.7689, 0.7876], ["Hf", 0.9953, 0.8523, 0.9332], ["O", 0.777, 0.3018, 0.9095], ["O", 0.8493, 0.8918, 0.9135], ["Hf", 0.0083, 0.9374, 0.7852], ["O", 0.9998, 0.1557, 0.7156], ["O", 0.9383, 0.2786, 0.8796], ["Hf", 0.5122, 0.3459, 0.937], ["O", 0.1852, 0.5367, 0.9257], ["B", 0.1136, 0.4809, 0.9504], ["O", 0.951, 0.9684, 0.9629], ["O", 0.2226, 0.6971, 0.8881], ["O", 0.2312, 0.4718, 0.6582], ["O", 0.4775, 0.504, 0.6267], ["O", 0.5081, 0.9909, 0.8122], ["O", 0.0572, 0.4097, 0.798], ["O", 0.8628, 0.1889, 0.9648], ["O", 0.9079, 0.6825, 0.9066], ["O", 0.533, 0.8295, 0.6744], ["O", 0.2699, 0.744, 0.6586], ["O", 0.0528, 0.9995, 0.6214], ["O", 0.5981, 0.8056, 0.6232], ["B", 0.6629, 0.1306, 0.6998], ["O", 0.7317, 0.8073, 0.7085], ["O", 0.9485, 0.7593, 0.7137], ["O", 0.3094, 0.1473, 0.6231], ["O", 0.9115, 0.8123, 0.8501], ["Hf", 0.3779, 0.5497, 0.9352], ["O", 0.9873, 0.4961, 0.9006], ["O", 0.3942, 0.1789, 0.9648], ["O", 0.6638, 0.4778, 0.9127], ["O", 0.4889, 0.4963, 0.9616], ["Hf", 0.3284, 0.0112, 0.9373], ["O", 0.1015, 0.2803, 0.8473], ["O", 0.8466, 0.1488, 0.6244], ["B", 0.1888, 0.2068, 0.9231], ["O", 0.6277, 0.8659, 0.7587], ["O", 0.0513, 0.963, 0.7421], ["O", 0.4305, 0.6457, 0.7207], ["O", 0.2249, 0.8054, 0.7027], ["Hf", 0.8377, 0.5082, 0.9315], ["O", 0.1638, 0.8918, 0.964], ["O", 0.7766, 0.4181, 0.6701], ["Hf", 0.4886, 0.1435, 0.6472], ["O", 0.4497, 0.5298, 0.6809], ["Hf", 0.0338, 0.2264, 0.8083], ["B", 0.8393, 0.6417, 0.7032], ["B", 0.2731, 0.8448, 0.6769], ["B", 0.6773, 0.8499, 0.7832], ["O", 0.9445, 0.2591, 0.678], ["O", 0.0186, 0.598, 0.8074], ["O", 0.4002, 0.7101, 0.9638], ["B", 0.4679, 0.8567, 0.8047], ["O", 0.6838, 0.383, 0.9614], ["O", 0.3076, 0.676, 0.6175], ["Hf", 0.6839, 0.0361, 0.8313], ["Hf", 0.1727, 0.1949, 0.734], ["O", 0.8809, 0.676, 0.9594], ["O", 0.1679, 0.8503, 0.9134], ["O", 0.3385, 0.7542, 0.8011], ["O", 0.5274, 0.0145, 0.6224], ["O", 0.169, 0.472, 0.8777], ["O", 0.3189, 0.3351, 0.9229], ["O", 0.7088, 0.2679, 0.7107], ["Hf", 0.3234, 0.3473, 0.6534], ["B", 0.074, 0.3444, 0.8675], ["O", 0.9929, 0.7557, 0.7633], ["O", 0.7062, 0.0285, 0.9139], ["Hf", 0.8746, 0.0675, 0.9375], ["B", 0.7674, 0.3485, 0.8447], ["B", 0.7744, 0.7989, 0.6826], ["O", 0.4909, 0.1783, 0.9153], ["O", 0.1876, 0.4362, 0.9662], ["B", 0.2446, 0.7437, 0.6303], ["O", 0.0663, 0.2067, 0.9238], ["O", 0.9969, 0.47, 0.6217], ["B", 0.9982, 0.8209, 0.7387], ["O", 0.7931, 0.5125, 0.7142], ["O", 0.1866, 0.0805, 0.9247], ["Hf", 0.5836, 0.8462, 0.719], ["O", 0.0042, 0.4951, 0.9595], ["O", 0.7625, 0.0765, 0.7036], ["O", 0.6822, 0.2068, 0.8544], ["O", 0.5411, 0.02, 0.7161], ["Hf", 0.7975, 0.6365, 0.8706], ["O", 0.1681, 0.3042, 0.6195], ["O", 0.7483, 0.451, 0.855], ["O", 0.6308, 0.1179, 0.6698], ["Hf", 0.6678, 0.8422, 0.8891], ["B", 0.26, 0.8187, 0.9004], ["Hf", 0.0299, 0.3386, 0.6417], ["B", 0.7579, 0.3938, 0.698], ["Hf", 0.6732, 0.4857, 0.6477], ["O", 0.5782, 0.942, 0.8684], ["B", 0.5082, 0.8512, 0.961], ["O", 0.2979, 0.3923, 0.7188], ["O", 0.3969, 0.9251, 0.9056], ["O", 0.6451, 0.6684, 0.8727], ["Hf", 0.3461, 0.987, 0.7224], ["Hf", 0.6888, 0.9826, 0.648], ["O", 0.4851, 0.3135, 0.6648], ["B", 0.9074, 0.1655, 0.699], ["O", 0.9965, 0.0229, 0.8237], ["O", 0.7781, 0.6671, 0.6792], ["O", 0.3393, 0.9853, 0.671], ["O", 0.5922, 0.8388, 0.807], ["B", 0.9004, 0.3537, 0.8958], ["O", 0.6247, 0.3157, 0.6217], ["O", 0.834, 0.1256, 0.8045], ["O", 0.8711, 0.3685, 0.8271], ["B", 0.1672, 0.0895, 0.6352], ["O", 0.1468, 0.909, 0.8055], ["Hf", 0.4261, 0.6611, 0.6508]]}, "structure_after_r2scan": {"lattice_angstrom": [[9.567, 5.524, 0.0], [-9.567, 5.524, 0.0], [0.0, 0.0, 48.057]], "sites_fractional": [["Ga", 0.9973, 0.4924, 0.5838], ["Ga", 0.1635, 0.8265, 0.583], ["Ga", 0.0059, 0.9968, 0.5851], ["Ga", 0.1656, 0.3268, 0.5812], ["Ga", 0.3283, 0.6642, 0.5793], ["Ga", 0.3301, 0.1615, 0.5833], ["Ga", 0.496, 0.5009, 0.586], ["Ga", 0.6599, 0.8289, 0.5861], ["Ga", 0.4976, 0.9969, 0.5829], ["Ga", 0.6665, 0.3282, 0.5839], ["Ga", 0.8275, 0.6587, 0.5847], ["Ga", 0.8322, 0.1588, 0.5848], ["N", 0.1594, 0.6594, 0.5687], ["N", 0.3298, 0.9961, 0.57], ["N", 0.1667, 0.1614, 0.569], ["N", 0.3318, 0.4973, 0.5699], ["N", 0.4989, 0.8319, 0.5696], ["N", 0.4981, 0.3333, 0.5721], ["N", 0.6617, 0.6643, 0.5717], ["N", 0.8332, 0.991, 0.5722], ["N", 0.6678, 0.1627, 0.5705], ["N", 0.8315, 0.4943, 0.5705], ["N", 0.9956, 0.8256, 0.5713], ["N", 0.9968, 0.325, 0.5699], ["Ga", 0.1647, 0.6656, 0.529], ["Ga", 0.3329, 0.9996, 0.5297], ["Ga", 0.1664, 0.1654, 0.5293], ["Ga", 0.3338, 0.4992, 0.5295], ["Ga", 0.5014, 0.8343, 0.5295], ["Ga", 0.4998, 0.334, 0.5307], ["Ga", 0.6658, 0.6667, 0.5308], ["Ga", 0.8334, 0.9985, 0.531], ["Ga", 0.6676, 0.1667, 0.5301], ["Ga", 0.8334, 0.4995, 0.5302], ["Ga", 0.999, 0.8322, 0.5305], ["Ga", 0.999, 0.3322, 0.5298], ["N", 0.0, 0.5, 0.5165], ["N", 0.1667, 0.8333, 0.5165], ["N", 0.0, 0.0, 0.5165], ["N", 0.1667, 0.3333, 0.5165], ["N", 0.3333, 0.6667, 0.5165], ["N", 0.3333, 0.1667, 0.5165], ["N", 0.5, 0.5, 0.5165], ["N", 0.6667, 0.8333, 0.5165], ["N", 0.5, 0.0, 0.5165], ["N", 0.6667, 0.3333, 0.5165], ["N", 0.8333, 0.6667, 0.5165], ["N", 0.8333, 0.1667, 0.5165], ["Ga", 0.0, 0.5, 0.4758], ["Ga", 0.1667, 0.8333, 0.4758], ["Ga", 0.0, 0.0, 0.4758], ["Ga", 0.1667, 0.3333, 0.4758], ["Ga", 0.3333, 0.6667, 0.4758], ["Ga", 0.3333, 0.1667, 0.4758], ["Ga", 0.5, 0.5, 0.4758], ["Ga", 0.6667, 0.8333, 0.4758], ["Ga", 0.5, 0.0, 0.4758], ["Ga", 0.6667, 0.3333, 0.4758], ["Ga", 0.8333, 0.6667, 0.4758], ["Ga", 0.8333, 0.1667, 0.4758], ["N", 0.1667, 0.6667, 0.4624], ["N", 0.3333, 1.0, 0.4624], ["N", 0.1667, 0.1667, 0.4624], ["N", 0.3333, 0.5, 0.4624], ["N", 0.5, 0.8333, 0.4624], ["N", 0.5, 0.3333, 0.4624], ["N", 0.6667, 0.6667, 0.4624], ["N", 0.8333, 1.0, 0.4624], ["N", 0.6667, 0.1667, 0.4624], ["N", 0.8333, 0.5, 0.4624], ["N", 0.0, 0.8333, 0.4624], ["N", 1.0, 0.3333, 0.4624], ["Ga", 0.1667, 0.6667, 0.4217], ["Ga", 0.3333, 1.0, 0.4217], ["Ga", 0.1667, 0.1667, 0.4217], ["Ga", 0.3333, 0.5, 0.4217], ["Ga", 0.5, 0.8333, 0.4217], ["Ga", 0.5, 0.3333, 0.4217], ["Ga", 0.6667, 0.6667, 0.4217], ["Ga", 0.8333, 1.0, 0.4217], ["Ga", 0.6667, 0.1667, 0.4217], ["Ga", 0.8333, 0.5, 0.4217], ["Ga", 0.0, 0.8333, 0.4217], ["Ga", 1.0, 0.3333, 0.4217], ["N", 0.0, 0.5, 0.4084], ["N", 0.1667, 0.8333, 0.4084], ["N", 0.0, 0.0, 0.4084], ["N", 0.1667, 0.3333, 0.4084], ["N", 0.3333, 0.6667, 0.4084], ["N", 0.3333, 0.1667, 0.4084], ["N", 0.5, 0.5, 0.4084], ["N", 0.6667, 0.8333, 0.4084], ["N", 0.5, 0.0, 0.4084], ["N", 0.6667, 0.3333, 0.4084], ["N", 0.8333, 0.6667, 0.4084], ["N", 0.8333, 0.1667, 0.4084], ["Ga", 0.0, 0.5, 0.3677], ["Ga", 0.1667, 0.8333, 0.3677], ["Ga", 0.0, 0.0, 0.3677], ["Ga", 0.1667, 0.3333, 0.3677], ["Ga", 0.3333, 0.6667, 0.3677], ["Ga", 0.3333, 0.1667, 0.3677], ["Ga", 0.5, 0.5, 0.3677], ["Ga", 0.6667, 0.8333, 0.3677], ["Ga", 0.5, 0.0, 0.3677], ["Ga", 0.6667, 0.3333, 0.3677], ["Ga", 0.8333, 0.6667, 0.3677], ["Ga", 0.8333, 0.1667, 0.3677], ["N", 0.1667, 0.6667, 0.3543], ["N", 0.3333, 1.0, 0.3543], ["N", 0.1667, 0.1667, 0.3543], ["N", 0.3333, 0.5, 0.3543], ["N", 0.5, 0.8333, 0.3543], ["N", 0.5, 0.3333, 0.3543], ["N", 0.6667, 0.6667, 0.3543], ["N", 0.8333, 1.0, 0.3543], ["N", 0.6667, 0.1667, 0.3543], ["N", 0.8333, 0.5, 0.3543], ["N", 0.0, 0.8333, 0.3543], ["N", 1.0, 0.3333, 0.3543], ["H", 0.3333, 1.0, 0.3331], ["H", 0.1667, 0.1667, 0.3331], ["H", 0.3333, 0.5, 0.3331], ["H", 0.5, 0.8333, 0.3331], ["H", 0.6667, 0.6667, 0.3331], ["H", 0.6667, 0.1667, 0.3331], ["H", 0.8333, 0.5, 0.3331], ["H", 0.0, 0.8333, 0.3331], ["H", 1.0, 0.3333, 0.3331], ["Ga", 0.9999, 0.5011, 0.0006], ["Ga", 0.1668, 0.8409, 0.9999], ["Ga", 0.9979, 0.0007, 0.9999], ["Ga", 0.1677, 0.3449, 0.0012], ["Ga", 0.3398, 0.6719, 0.002], ["Ga", 0.3398, 0.1716, 0.0006], ["Ga", 0.5033, 0.5045, 0.9998], ["Ga", 0.6713, 0.8421, 0.0009], ["Ga", 0.499, 0.0029, 0.0015], ["Ga", 0.6693, 0.3399, 0.9993], ["Ga", 0.8415, 0.6719, 0.9976], ["Ga", 0.8358, 0.1713, 0.0011], ["N", 0.1693, 0.6713, 0.0118], ["N", 0.3343, 0.0031, 0.0143], ["N", 0.169, 0.1733, 0.0109], ["N", 0.3393, 0.5058, 0.0143], ["N", 0.5033, 0.839, 0.0152], ["N", 0.5044, 0.3402, 0.0138], ["N", 0.673, 0.6726, 0.0112], ["N", 0.8358, 0.0048, 0.0145], ["N", 0.6662, 0.1714, 0.0125], ["N", 0.8366, 0.5049, 0.013], ["N", 0.0004, 0.8365, 0.0138], ["N", 0.0013, 0.3388, 0.0149], ["Ga", 0.1669, 0.6675, 0.0536], ["Ga", 0.3333, 1.0, 0.0545], ["Ga", 0.1667, 0.1673, 0.0533], ["Ga", 0.3347, 0.5007, 0.0546], ["Ga", 0.5008, 0.8343, 0.055], ["Ga", 0.501, 0.3345, 0.0541], ["Ga", 0.6682, 0.6676, 0.0531], ["Ga", 0.8336, 0.0004, 0.0544], ["Ga", 0.6665, 0.1675, 0.0537], ["Ga", 0.8336, 0.501, 0.0537], ["Ga", 0.9994, 0.8332, 0.0539], ["Ga", 1.0, 0.334, 0.0547], ["N", 0.0, 0.5, 0.0674], ["N", 0.1667, 0.8333, 0.0674], ["N", 0.0, 0.0, 0.0674], ["N", 0.1667, 0.3333, 0.0674], ["N", 0.3333, 0.6667, 0.0674], ["N", 0.3333, 0.1667, 0.0674], ["N", 0.5, 0.5, 0.0674], ["N", 0.6667, 0.8333, 0.0674], ["N", 0.5, 0.0, 0.0674], ["N", 0.6667, 0.3333, 0.0674], ["N", 0.8333, 0.6667, 0.0674], ["N", 0.8333, 0.1667, 0.0674], ["Ga", 0.0, 0.5, 0.1081], ["Ga", 0.1667, 0.8333, 0.1081], ["Ga", 0.0, 0.0, 0.1081], ["Ga", 0.1667, 0.3333, 0.1081], ["Ga", 0.3333, 0.6667, 0.1081], ["Ga", 0.3333, 0.1667, 0.1081], ["Ga", 0.5, 0.5, 0.1081], ["Ga", 0.6667, 0.8333, 0.1081], ["Ga", 0.5, 0.0, 0.1081], ["Ga", 0.6667, 0.3333, 0.1081], ["Ga", 0.8333, 0.6667, 0.1081], ["Ga", 0.8333, 0.1667, 0.1081], ["N", 0.1667, 0.6667, 0.1214], ["N", 0.3333, 1.0, 0.1214], ["N", 0.1667, 0.1667, 0.1214], ["N", 0.3333, 0.5, 0.1214], ["N", 0.5, 0.8333, 0.1214], ["N", 0.5, 0.3333, 0.1214], ["N", 0.6667, 0.6667, 0.1214], ["N", 0.8333, 1.0, 0.1214], ["N", 0.6667, 0.1667, 0.1214], ["N", 0.8333, 0.5, 0.1214], ["N", 0.0, 0.8333, 0.1214], ["N", 1.0, 0.3333, 0.1214], ["Ga", 0.1667, 0.6667, 0.1621], ["Ga", 0.3333, 1.0, 0.1621], ["Ga", 0.1667, 0.1667, 0.1621], ["Ga", 0.3333, 0.5, 0.1621], ["Ga", 0.5, 0.8333, 0.1621], ["Ga", 0.5, 0.3333, 0.1621], ["Ga", 0.6667, 0.6667, 0.1621], ["Ga", 0.8333, 1.0, 0.1621], ["Ga", 0.6667, 0.1667, 0.1621], ["Ga", 0.8333, 0.5, 0.1621], ["Ga", 0.0, 0.8333, 0.1621], ["Ga", 1.0, 0.3333, 0.1621], ["N", 0.0, 0.5, 0.1755], ["N", 0.1667, 0.8333, 0.1755], ["N", 0.0, 0.0, 0.1755], ["N", 0.1667, 0.3333, 0.1755], ["N", 0.3333, 0.6667, 0.1755], ["N", 0.3333, 0.1667, 0.1755], ["N", 0.5, 0.5, 0.1755], ["N", 0.6667, 0.8333, 0.1755], ["N", 0.5, 0.0, 0.1755], ["N", 0.6667, 0.3333, 0.1755], ["N", 0.8333, 0.6667, 0.1755], ["N", 0.8333, 0.1667, 0.1755], ["Ga", 0.0, 0.5, 0.2162], ["Ga", 0.1667, 0.8333, 0.2162], ["Ga", 0.0, 0.0, 0.2162], ["Ga", 0.1667, 0.3333, 0.2162], ["Ga", 0.3333, 0.6667, 0.2162], ["Ga", 0.3333, 0.1667, 0.2162], ["Ga", 0.5, 0.5, 0.2162], ["Ga", 0.6667, 0.8333, 0.2162], ["Ga", 0.5, 0.0, 0.2162], ["Ga", 0.6667, 0.3333, 0.2162], ["Ga", 0.8333, 0.6667, 0.2162], ["Ga", 0.8333, 0.1667, 0.2162], ["N", 0.1667, 0.6667, 0.2295], ["N", 0.3333, 1.0, 0.2295], ["N", 0.1667, 0.1667, 0.2295], ["N", 0.3333, 0.5, 0.2295], ["N", 0.5, 0.8333, 0.2295], ["N", 0.5, 0.3333, 0.2295], ["N", 0.6667, 0.6667, 0.2295], ["N", 0.8333, 1.0, 0.2295], ["N", 0.6667, 0.1667, 0.2295], ["N", 0.8333, 0.5, 0.2295], ["N", 0.0, 0.8333, 0.2295], ["N", 1.0, 0.3333, 0.2295], ["H", 0.3333, 1.0, 0.2507], ["H", 0.1667, 0.1667, 0.2507], ["H", 0.3333, 0.5, 0.2507], ["H", 0.5, 0.8333, 0.2507], ["H", 0.6667, 0.6667, 0.2507], ["H", 0.6667, 0.1667, 0.2507], ["H", 0.8333, 0.5, 0.2507], ["H", 0.0, 0.8333, 0.2507], ["H", 1.0, 0.3333, 0.2507], ["B", 0.1419, 0.5516, 0.897], ["O", 0.1895, 0.1553, 0.6609], ["Hf", 0.6024, 0.0962, 0.8926], ["O", 0.646, 0.8807, 0.9637], ["B", 0.3907, 0.5154, 0.7087], ["O", 0.469, 0.9497, 0.9623], ["O", 0.5077, 0.696, 0.9132], ["O", 0.7891, 0.6143, 0.6211], ["O", 0.8153, 0.8427, 0.7885], ["O", 0.8212, 0.8705, 0.6656], ["O", 0.8104, 0.9484, 0.8541], ["B", 0.9139, 0.9242, 0.8435], ["O", 0.3251, 0.1404, 0.7264], ["B", 0.9884, 0.4555, 0.8103], ["O", 0.2997, 0.8772, 0.7573], ["O", 0.1827, 0.8046, 0.6203], ["O", 0.1311, 0.1606, 0.7777], ["Hf", 0.1859, 0.7633, 0.7895], ["Hf", 0.9967, 0.8483, 0.9327], ["O", 0.7759, 0.2933, 0.9093], ["O", 0.8514, 0.8878, 0.9132], ["Hf", 0.0263, 0.9351, 0.7871], ["O", 0.0095, 0.1534, 0.7172], ["O", 0.941, 0.2748, 0.8795], ["Hf", 0.5112, 0.3397, 0.9365], ["O", 0.1879, 0.5459, 0.9273], ["B", 0.1144, 0.4812, 0.9513], ["O", 0.9522, 0.965, 0.9628], ["O", 0.2153, 0.6906, 0.8875], ["O", 0.2274, 0.4667, 0.6589], ["O", 0.4658, 0.5146, 0.6252], ["O", 0.5273, 0.989, 0.8099], ["O", 0.0625, 0.3995, 0.7988], ["O", 0.8632, 0.184, 0.9645], ["O", 0.9106, 0.6764, 0.9071], ["O", 0.5562, 0.8253, 0.6756], ["O", 0.2915, 0.7583, 0.6585], ["O", 0.0629, 0.0062, 0.6214], ["O", 0.6205, 0.8261, 0.6245], ["B", 0.6709, 0.113, 0.7005], ["O", 0.7296, 0.7758, 0.7103], ["O", 0.9609, 0.7493, 0.7163], ["O", 0.3192, 0.156, 0.6229], ["O", 0.9171, 0.8054, 0.8508], ["Hf", 0.3765, 0.5452, 0.9346], ["O", 0.9872, 0.4884, 0.9015], ["O", 0.3942, 0.1734, 0.9644], ["O", 0.6648, 0.4709, 0.9124], ["O", 0.4878, 0.4916, 0.9612], ["Hf", 0.329, 0.0056, 0.9366], ["O", 0.1129, 0.2798, 0.8491], ["O", 0.8458, 0.1428, 0.6229], ["B", 0.1885, 0.2024, 0.9233], ["O", 0.644, 0.8559, 0.7598], ["O", 0.0631, 0.957, 0.7433], ["O", 0.4293, 0.6377, 0.7221], ["O", 0.2333, 0.804, 0.703], ["Hf", 0.8377, 0.5028, 0.9318], ["O", 0.1649, 0.8794, 0.963], ["O", 0.8145, 0.4022, 0.671], ["Hf", 0.5013, 0.1399, 0.6478], ["O", 0.4474, 0.5277, 0.6813], ["Hf", 0.052, 0.2233, 0.8097], ["B", 0.8622, 0.6261, 0.7055], ["B", 0.2865, 0.8512, 0.6778], ["B", 0.6945, 0.8433, 0.7845], ["O", 0.9325, 0.1811, 0.6722], ["O", 0.0293, 0.5909, 0.8087], ["O", 0.4022, 0.7067, 0.9638], ["B", 0.4854, 0.8516, 0.8046], ["O", 0.6821, 0.3773, 0.9613], ["O", 0.318, 0.6818, 0.6176], ["Hf", 0.6986, 0.0376, 0.831], ["Hf", 0.1847, 0.1898, 0.7353], ["O", 0.8796, 0.6719, 0.9594], ["O", 0.1703, 0.8558, 0.911], ["O", 0.3551, 0.7486, 0.8016], ["O", 0.4945, 0.0113, 0.6204], ["O", 0.175, 0.4647, 0.8811], ["O", 0.3187, 0.3302, 0.9225], ["O", 0.734, 0.2521, 0.7115], ["Hf", 0.336, 0.3545, 0.6532], ["B", 0.0813, 0.34, 0.8694], ["O", 0.0082, 0.7524, 0.7657], ["O", 0.7062, 0.0222, 0.9135], ["Hf", 0.8745, 0.0626, 0.9371], ["B", 0.7704, 0.3426, 0.8443], ["B", 0.7854, 0.774, 0.6855], ["O", 0.4888, 0.1719, 0.9146], ["O", 0.1857, 0.4301, 0.966], ["B", 0.257, 0.7515, 0.6305], ["O", 0.0661, 0.2032, 0.9233], ["O", 0.9997, 0.4622, 0.621], ["B", 0.0112, 0.8147, 0.7409], ["O", 0.8305, 0.4982, 0.7152], ["O", 0.1859, 0.0766, 0.9255], ["Hf", 0.5917, 0.8312, 0.7202], ["O", 0.0023, 0.4913, 0.9604], ["O", 0.7658, 0.0473, 0.7039], ["O", 0.6846, 0.2024, 0.8543], ["O", 0.5499, 0.0092, 0.7169], ["Hf", 0.7998, 0.6296, 0.871], ["O", 0.1661, 0.3033, 0.6191], ["O", 0.757, 0.448, 0.8548], ["O", 0.6411, 0.1055, 0.6703], ["Hf", 0.6705, 0.8373, 0.8884], ["B", 0.2585, 0.8142, 0.8995], ["Hf", 0.0349, 0.3351, 0.6421], ["B", 0.7915, 0.3794, 0.699], ["Hf", 0.7093, 0.4743, 0.6493], ["O", 0.583, 0.9383, 0.8675], ["B", 0.5097, 0.8475, 0.9608], ["O", 0.3029, 0.3848, 0.7195], ["O", 0.3972, 0.9152, 0.9055], ["O", 0.6493, 0.6647, 0.872], ["Hf", 0.3572, 0.9821, 0.7239], ["Hf", 0.7347, 0.987, 0.6534], ["O", 0.5099, 0.3313, 0.6626], ["B", 0.9116, 0.1318, 0.6988], ["O", 0.0115, 0.0198, 0.8256], ["O", 0.795, 0.6446, 0.682], ["O", 0.351, 0.9932, 0.6735], ["O", 0.6088, 0.8342, 0.8081], ["B", 0.9008, 0.3466, 0.8961], ["O", 0.6499, 0.3106, 0.6222], ["O", 0.8526, 0.1199, 0.8052], ["O", 0.867, 0.3571, 0.8252], ["B", 0.1785, 0.0958, 0.6352], ["O", 0.1666, 0.9075, 0.8071], ["Hf", 0.4391, 0.668, 0.6505]]}, "definitions": "The barrier for holes is the channel's valence edge less the insulator's, and that for electrons is the insulator's conduction edge less the channel's. By our own rule, the glass's valence edge passes over one filled level for every 20 anions, which in oxides usually puts it 0.2 to 0.7 eV under the highest, and with nitrogen can put it further. Its conduction edge passes over up to as many empty levels that are spread over fewer than ten atoms.", "run_times": ["r²SCAN and HSE06 on the channel's crystal (4 atoms): 11 s on 16 vCPUs (Intel Xeon).", "melt, quench and vibrations of the glass with PET-MAD, 6 runs (110 atoms): 899 to 1,088 s each on 4 vCPUs (Intel Xeon).", "r²SCAN relaxation of the glass in the DFT code, 6 runs (110 atoms): 247 to 1,365 s each on 16 vCPUs (AMD EPYC, Intel Xeon).", "levels of the glass in the DFT code, once with HSE06 and twice with dielectric-dependent PBE0, 6 runs (110 atoms): 320 to 625 s each on 16 vCPUs (AMD EPYC, Intel Xeon).", "melt and quench of the insulator on the channel with PET-MAD, 10 runs (298 atoms): 925 to 2,507 s each on 16 vCPUs (AMD EPYC, Intel Xeon).", "r²SCAN relaxation of the stack in the DFT code, 10 runs (388 atoms): 523 to 1,309 s each on 16 vCPUs (AMD EPYC, Intel Xeon)."]}